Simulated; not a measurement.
{"formula": "SrPtAl", "space_group": "Pbcm", "property": "Bader charges", "method": {"name": "r²SCAN, with Bader's analysis of the density", "program": "our DFT code", "known_error": "In our tests on over 100 crystals, our DFT code's and VASP's mean charges of an element differed by 0.01 e in the median, and by about 0.3 e at most, in perchlorates, where our DFT code's match a calculation with all the electrons."}, "notes": ["A Bader charge is not an oxidation state: in a salt it's usually smaller, and in an alloy it also counts how the atoms share the space.", "Our own script averages the atoms' charges, and gives any maximum of the density on a bond between two like atoms of a non-metal or metalloid to those atoms.", "Electrons between the atoms, as in an electride, count as an atom's unless the density has a maximum there.", "The values leave out spin–orbit coupling."], "caution": "The crystal's structure or ground state is in some doubt; see the notes after the results.", "structure": {"cell": {"a": 6.211, "b": 7.576, "c": 5.841}, "sites": [["Sr", "4d", 0.1383, 0.0888, 0.25], ["Pt", "4d", 0.3603, 0.4791, 0.25], ["Al", "4c", 0.5744, 0.25, 0]], "relaxed_in": "r²SCAN", "starting_structure": "a calculated one, made by putting other elements into a structure from the Materials Project or the Crystallography Open Database and relaxing it with the learned potential PET-OMat"}, "values": {"mean_charges_e": {"Sr": 1.31, "Pt": -2.82, "Al": 1.5}, "mean_basin_volumes_Å3": {"Sr": 20.1, "Pt": 37.1, "Al": 11.5}}, "ground_state": {"method": "r²SCAN", "program": "our DFT code", "energy_above_hull_meV_per_atom": 16, "magnetic_order": "none"}, "notes_on_the_results": {"notes": ["The remaining notes are on the crystal's structure and ground state.", "The crystal lies 16 meV per atom above another structure of this formula, one from Alexandria in space group P4/nmm."]}, "run_times": {"this_property": ["Our DFT code, r²SCAN single point with Bader charges (12 atoms, 336 k-points): 16 s on 16 vCPUs (AMD EPYC)."]}}